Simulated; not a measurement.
{"material": "amorphous Si₅₄B₄₆ oxynitride with 39% N", "family": "silicate glasses and oxynitrides", "design": {"base": "Si", "second": "B", "second_percent": 46, "third": null, "third_percent": 0, "fourth": null, "fourth_percent": 0, "nitrogen": 39}, "nominal_atomic_percent": {"B": 18.54, "N": 23.28, "O": 36.41, "Si": 21.76}, "method": "One cell of this glass, which learned potentials quenched from the melt and DFT then relaxed. One cell's values scatter about the glass's. Springs kept the hot anions from pairing. So fast a quench leaves more disorder than a real glass has, and the composition may really crystallise or unmix. VASP then calculated the cells in r²SCAN+rVV10 at one k-point, without spin. A cell counts as relaxed if no force is over 0.15 eV/Å. A learned potential proposes how the ions follow a strain or a field, and directions in which it slides are pinned. That can leave one cell's modulus a fifth too high. The moduli are Voigt's averages, an upper bound. Neighbours are counted within 1.32 times the cation's usual distance to its three nearest anions, and their means are over the cations. The mean bond length averages each kind of bond's median. The formation energy is from the elements' crystals and molecules, whose runs had their own cutoff and k-meshes, with no correction. The electrons' responses are plain r²SCAN's. The spectrum is of independent electrons on a finer mesh, with the empty bands raised by HSE06's shift. Tauc's line is fitted where α is 30,000 to 200,000 per cm, and no gap is given where it ends well below the cells' lowest transitions. The index is at 633 nm, from ε∞ in a finite field, with that spectrum's dispersion.", "check_against_measurements": {"summary": "Against measurements on dense films and bulk glasses of oxides and oxynitrides, this method's mean error, and its root-mean-square error in a change, were: density 1% low and 5% (45 cases); Young's modulus 18% low and 21% (29 cases); index 1% high and 3% (34 cases); dielectric constant κ 3% low and 37% (76 cases); Tauc gap 13% low and 23% (31 cases, and 1 with no value). Over amorphous materials of all sorts, they were 1% high and 2% for 50 bond lengths, and 1% high and 13% for 53 coordination numbers. No formation energy or thermal conductivity was compared.", "properties": {"density": {"bar": "met", "least_change_taken_as_resolved": "12%"}, "Young's modulus": {"bar": "missed, with an error in a change of 21% (23% among films), against a bar of 11% and 64% for predicting no change", "least_change_taken_as_resolved": "26%"}, "refractive index": {"bar": "missed, with an error in a change of 4.1% among films, against a bar of 3.5% and 19% for predicting no change", "least_change_taken_as_resolved": "7%"}, "dielectric constant κ": {"bar": "missed, with an error in a change of 37% (45% among films), against a bar of 15% and 90% for predicting no change", "least_change_taken_as_resolved": "45%"}, "Tauc gap": {"bar": "missed, with an error in a change of 23%, against a bar of 9% and 39% for predicting no change", "least_change_taken_as_resolved": "26%"}, "mean bond length": {"bar": "missed, with an error in a change of 2.7% among films, against a bar of 2% and 22% for predicting no change", "least_change_taken_as_resolved": "4%"}, "mean coordination number": {"bar": "missed, with an error in a change of 13% (15% among films), against a bar of 10% and 69% for predicting no change", "least_change_taken_as_resolved": "17%"}}}, "caution": "Some of these results are doubtful; see the notes after them.", "atoms_in_the_cell": {"B": 18, "N": 22, "O": 36, "Si": 21}, "density_g_per_cm3": 2.32, "youngs_modulus_gpa": 101.22, "mean_coordination": 3.487, "mean_bond_length_angstrom": 1.57, "formation_energy_ev_per_atom": -2.022, "static_dielectric_constant": 4.753, "refractive_index": 1.654, "tauc_gap_ev": 5.036, "bulk_modulus_gpa": 71.051, "shear_modulus_gpa": 40.085, "electronic_dielectric_constant": 2.684, "hse06_gap_between_levels_at_gamma_ev": 5.223, "failures": [], "structure_from_the_learned_potential": {"cubic_cell_side_angstrom": 10.622, "positions_angstrom": {"B": [[3.182, 4.809, 0.555], [8.637, 9.697, 3.799], [6.526, 0.524, 8.285], [5.408, 4.519, 10.146], [5.172, 1.178, 4.309], [0.098, 0.413, 4.463], [5.908, 3.074, 5.734], [7.822, 5.49, 9.056], [1.226, 5.169, 4.936], [10.562, 0.794, 10.029], [0.028, 8.328, 1.893], [9.503, 9.493, 0.014], [4.911, 6.611, 0.893], [7.0, 8.935, 7.271], [5.24, 7.573, 6.687], [2.336, 3.044, 6.197], [9.382, 7.246, 9.735], [7.318, 6.411, 0.477]], "N": [[7.148, 1.736, 8.879], [0.633, 5.609, 6.194], [9.37, 7.128, 6.427], [7.255, 10.002, 7.912], [9.643, 8.858, 1.295], [9.823, 8.641, 9.454], [9.149, 4.014, 5.684], [4.936, 3.246, 9.675], [3.88, 7.448, 1.439], [4.391, 6.471, 6.283], [1.572, 7.702, 7.727], [5.628, 3.727, 7.034], [9.27, 0.324, 10.465], [6.669, 7.839, 6.479], [6.678, 4.684, 9.373], [10.563, 6.439, 9.694], [2.014, 5.638, 0.587], [4.427, 8.414, 7.603], [4.582, 5.286, 0.437], [8.071, 6.658, 9.863], [1.17, 7.71, 2.356], [0.982, 2.802, 6.75]], "O": [[8.689, 5.059, 8.045], [2.849, 3.492, 0.529], [8.204, 2.797, 0.595], [8.088, 8.557, 4.32], [7.672, 5.398, 1.321], [9.925, 9.987, 4.145], [5.859, 1.363, 3.156], [5.493, 1.792, 5.502], [2.585, 2.232, 8.792], [2.925, 9.82, 1.551], [3.031, 4.165, 6.46], [2.072, 5.982, 4.203], [3.333, 8.425, 3.778], [10.152, 4.475, 0.955], [6.182, 7.107, 0.754], [2.892, 2.171, 5.345], [1.818, 8.215, 10.42], [5.498, 9.496, 2.36], [0.809, 4.053, 9.249], [1.054, 8.155, 5.121], [3.701, 1.129, 0.282], [1.441, 0.157, 4.542], [0.907, 3.941, 4.418], [10.59, 1.648, 8.972], [3.599, 5.697, 8.412], [8.597, 3.869, 3.057], [7.72, 6.006, 4.606], [5.136, 0.532, 8.135], [3.101, 9.937, 9.278], [7.916, 10.499, 2.993], [10.156, 1.638, 4.706], [2.985, 10.512, 6.709], [6.558, 3.712, 4.727], [6.762, 0.6, 0.742], [4.121, 0.286, 4.312], [1.097, 0.345, 0.02]], "Si": [[6.236, 3.182, 8.588], [1.066, 2.695, 8.438], [3.269, 7.122, 7.591], [7.994, 4.396, 4.466], [2.24, 7.234, 1.032], [0.551, 5.068, 10.468], [4.32, 4.924, 7.057], [9.562, 5.367, 6.695], [4.007, 8.903, 2.344], [2.824, 0.563, 5.258], [1.948, 7.58, 3.904], [3.537, 2.488, 10.097], [0.499, 7.309, 6.379], [2.662, 10.525, 0.107], [8.001, 7.389, 5.414], [6.499, 0.156, 2.267], [10.549, 3.04, 5.403], [3.963, 10.04, 7.924], [7.893, 1.371, 10.454], [8.655, 4.102, 1.447], [0.756, 7.876, 9.245]]}}, "structure_relaxed_by_dft": {"cubic_cell_side_angstrom": 10.61, "positions_angstrom": {"B": [[3.17, 4.797, 0.559], [8.639, 9.681, 3.764], [6.52, 0.522, 8.294], [5.402, 4.513, 10.157], [5.198, 1.163, 4.309], [0.118, 0.411, 4.42], [5.907, 3.074, 5.728], [7.807, 5.495, 9.05], [1.241, 5.169, 4.938], [10.545, 0.795, 10.02], [10.603, 8.297, 1.905], [9.482, 9.478, 0.023], [4.895, 6.603, 0.904], [7.006, 8.906, 7.31], [5.226, 7.588, 6.664], [2.34, 3.045, 6.167], [9.371, 7.239, 9.719], [7.308, 6.418, 0.487]], "N": [[7.147, 1.742, 8.861], [0.633, 5.611, 6.182], [9.359, 7.131, 6.434], [7.228, 9.962, 7.986], [9.596, 8.792, 1.276], [9.812, 8.64, 9.442], [9.142, 4.007, 5.675], [4.934, 3.239, 9.678], [3.863, 7.436, 1.451], [4.382, 6.482, 6.259], [1.574, 7.699, 7.718], [5.614, 3.728, 7.021], [9.259, 0.328, 10.471], [6.662, 7.834, 6.486], [6.664, 4.686, 9.362], [10.555, 6.433, 9.677], [2.004, 5.629, 0.585], [4.415, 8.422, 7.585], [4.567, 5.275, 0.454], [8.066, 6.651, 9.863], [1.15, 7.702, 2.369], [0.993, 2.793, 6.733]], "O": [[8.667, 5.055, 8.027], [2.831, 3.478, 0.527], [8.17, 2.793, 0.604], [8.086, 8.563, 4.327], [7.663, 5.399, 1.328], [9.934, 9.973, 4.09], [5.874, 1.355, 3.146], [5.525, 1.777, 5.502], [2.59, 2.215, 8.776], [2.915, 9.811, 1.565], [3.029, 4.179, 6.413], [2.088, 5.99, 4.209], [3.329, 8.418, 3.788], [10.13, 4.459, 0.933], [6.164, 7.105, 0.757], [2.898, 2.17, 5.319], [1.806, 8.215, 10.424], [5.495, 9.474, 2.367], [0.822, 4.05, 9.223], [1.044, 8.157, 5.125], [3.697, 1.115, 0.288], [1.461, 0.155, 4.504], [0.922, 3.937, 4.414], [10.577, 1.65, 8.965], [3.6, 5.688, 8.397], [8.593, 3.869, 3.056], [7.725, 6.008, 4.609], [5.129, 0.551, 8.116], [3.099, 9.918, 9.272], [7.918, 10.47, 2.944], [10.158, 1.634, 4.672], [2.965, 10.513, 6.705], [6.536, 3.73, 4.715], [6.738, 0.582, 0.715], [4.145, 0.27, 4.319], [1.09, 0.33, 0.019]], "Si": [[6.223, 3.187, 8.58], [1.072, 2.687, 8.418], [3.268, 7.124, 7.587], [7.984, 4.394, 4.464], [2.218, 7.224, 1.046], [0.55, 5.06, 10.443], [4.315, 4.929, 7.025], [9.554, 5.36, 6.688], [4.0, 8.89, 2.352], [2.832, 0.561, 5.243], [1.937, 7.583, 3.909], [3.534, 2.474, 10.088], [0.496, 7.306, 6.38], [2.653, 10.5, 0.113], [7.99, 7.394, 5.422], [6.491, 0.146, 2.245], [10.541, 3.03, 5.388], [3.956, 10.045, 7.915], [7.88, 1.37, 10.436], [8.637, 4.098, 1.446], [0.754, 7.873, 9.235]]}}, "notes_on_the_results": {"known_limit": "Over the 6 cells of amorphous Si₅₄B₄₆ oxynitride with 39% N, 8 of the 111 B atoms have only two neighbours. The learned potential's fast quench often leaves such atoms, so boron's coordination here, and the properties that depend on it, needn't be a real glass's."}, "run_times": ["melt and quench on the learned potential PET-MAD-S 1.6 (with VASP's single points, to correct its pressure), 5 runs (99 to 102 atoms): 2,844 to 7,514 s each on 4 vCPUs (AMD EPYC, Intel Xeon).", "r²SCAN+rVV10 relaxation in VASP, 6 runs (97 to 102 atoms): 177 to 401 s each on 16 vCPUs (AMD EPYC, Intel Xeon).", "r²SCAN response to a field in VASP, 4 runs (97 to 102 atoms): 902 to 1,604 s each on 16 vCPUs (AMD EPYC).", "r²SCAN response to a field in VASP (again, by damped steps, as the Born charges had missed their sum rule), 2 runs (99 to 102 atoms): 2,231 to 2,443 s each on 16 vCPUs (AMD EPYC).", "r²SCAN+rVV10 force constants in VASP, 4 runs (97 to 102 atoms): 377 to 909 s each on 16 vCPUs (AMD EPYC, Intel Xeon).", "r²SCAN+rVV10 elastic constants in VASP, 6 runs (97 to 102 atoms): 676 to 924 s each on 16 vCPUs (AMD EPYC, Intel Xeon).", "HSE06 levels in VASP, 4 runs (97 to 102 atoms): 93 to 109 s each on 16 vCPUs (AMD EPYC, Intel Xeon).", "r²SCAN optical spectrum in VASP, 4 runs (97 to 102 atoms): 452 to 1,156 s each on 16 vCPUs (AMD EPYC).", "melt and quench on the learned potential PET-MAD-S 1.6 (97 atoms): 3,846 s on 4 vCPUs (Intel Xeon)."]}